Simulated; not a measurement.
{"formula": "KSe3", "space_group": "C2", "property": "phonon spectrum", "method": {"name": "harmonic phonons by finite displacements in r²SCAN+rVV10", "program": "Our DFT code for the forces and phonopy 4.13 for the interpolation, with our own scripts for the force constants and sums", "known_error": "In our tests of r²SCAN, 11 of 136 crystals with a measured structure had an imaginary mode, and in 7 crystals whose lowest mode was at 20i to 73i cm⁻¹, VASP's lay within 9 cm⁻¹ of it."}, "notes": ["The LO–TO splitting is from Born charges and ε∞ found by perturbation theory in our DFT code with r²SCAN.", "The optical frequencies at Γ are without the shift of the longitudinal modes.", "The zone's boundary is listed only where a wave doubles the cell.", "A negative frequency is an imaginary one.", "Wavevectors q are in the reciprocal axes of the conventional cell."], "caution": "Some of these results are doubtful; see the notes after them.", "values": {"has_imaginary_modes": true, "most_imaginary_frequency_cm-1": -11, "most_imaginary_at": "q = (1/3, 0, 1/3)", "highest_frequency_cm-1": 262, "optical_frequencies_at_gamma_cm-1": [17, 24, 40, 53, 53, 58, 73, 87, 94, 102, 107, 112, 120, 128, 148, 149, 184, 228, 230, 249, 258], "highest_longitudinal_frequency_at_gamma_cm-1": 261, "frequencies_at_zone_boundary_cm-1": {"q = (1/2, 1/2, 1/2)": [-6, 29, 37, 44, 48, 51, 58, 67, 72, 76, 84, 90, 99, 110, 117, 120, 125, 145, 149, 180, 230, 232, 261, 261], "q = (0, 0, 1/2)": [7, 14, 24, 28, 34, 44, 44, 59, 62, 71, 79, 94, 95, 106, 106, 126, 137, 148, 151, 180, 227, 232, 252, 258], "q = (1, 0, 0)": [14, 23, 26, 29, 42, 47, 53, 66, 77, 77, 84, 87, 98, 106, 107, 121, 126, 148, 148, 182, 229, 231, 249, 260], "q = (1, 0, 1/2)": [14, 20, 33, 34, 39, 51, 53, 61, 76, 84, 85, 90, 95, 97, 109, 125, 131, 146, 148, 185, 230, 231, 251, 257], "q = (1/2, 1/2, 0)": [14, 31, 37, 44, 51, 59, 64, 66, 71, 77, 84, 85, 91, 101, 107, 131, 132, 144, 148, 182, 230, 232, 260, 262]}, "dispersion_cm-1": {"(ζ, 0, 0)": {"ζ = 0": [0, 0, 0, 17, 24, 40, 53, 54, 58, 73, 87, 94, 103, 107, 112, 120, 128, 149, 161, 184, 228, 230, 249, 260], "ζ = 1/4*": [-2, 9, 16, 22, 29, 41, 53, 54, 59, 74, 86, 94, 103, 106, 113, 120, 128, 148, 160, 184, 228, 230, 249, 260], "ζ = 1/2*": [6, 17, 21, 31, 36, 44, 52, 60, 62, 73, 84, 92, 101, 106, 113, 120, 127, 147, 156, 183, 228, 231, 249, 260], "ζ = 3/4*": [12, 22, 24, 30, 41, 47, 53, 67, 71, 72, 84, 89, 100, 106, 110, 121, 127, 147, 152, 182, 229, 231, 249, 260], "ζ = 1": [14, 23, 26, 29, 42, 47, 53, 66, 77, 77, 84, 87, 98, 106, 107, 121, 126, 148, 148, 182, 229, 231, 249, 260]}, "(0, ζ, 0)": {"ζ = 0": [0, 0, 0, 17, 26, 40, 53, 54, 60, 73, 91, 95, 102, 107, 115, 120, 131, 149, 149, 184, 228, 230, 254, 258], "ζ = 1/12*": [-3, 6, 15, 18, 26, 43, 54, 54, 62, 73, 90, 96, 101, 106, 115, 121, 131, 149, 149, 184, 228, 231, 255, 258], "ζ = 1/4*": [8, 17, 25, 26, 41, 55, 56, 62, 68, 74, 81, 93, 96, 101, 115, 128, 132, 148, 148, 183, 229, 231, 257, 260], "ζ = 1/2*": [14, 32, 36, 45, 50, 62, 63, 68, 73, 74, 76, 86, 95, 98, 110, 132, 132, 145, 146, 183, 230, 232, 260, 262], "ζ = 3/4*": [20, 31, 39, 40, 46, 53, 65, 69, 71, 73, 78, 87, 99, 99, 108, 127, 128, 147, 147, 182, 230, 231, 254, 262], "ζ = 1": [14, 23, 26, 29, 42, 47, 53, 66, 77, 77, 84, 87, 98, 106, 107, 121, 126, 148, 148, 182, 229, 231, 249, 260]}, "(0, 0, ζ)": {"ζ = 0": [0, 0, 0, 20, 24, 41, 53, 54, 58, 73, 87, 94, 102, 112, 112, 125, 128, 149, 149, 184, 228, 230, 249, 260], "ζ = 1/8*": [5, 7, 13, 16, 26, 41, 54, 54, 56, 74, 87, 94, 102, 107, 116, 123, 131, 148, 149, 183, 228, 231, 249, 260], "ζ = 1/4*": [8, 12, 15, 26, 28, 40, 51, 55, 58, 75, 84, 93, 100, 104, 114, 124, 134, 148, 150, 182, 228, 231, 250, 260], "ζ = 3/8*": [7, 13, 21, 28, 34, 41, 46, 57, 61, 73, 81, 93, 97, 105, 109, 125, 136, 148, 150, 180, 227, 232, 251, 259], "ζ = 1/2": [7, 14, 24, 28, 34, 44, 44, 59, 62, 71, 79, 94, 95, 106, 106, 126, 137, 148, 151, 180, 227, 232, 252, 258]}}, "density_of_states": {"bin_width_cm-1": 20, "percent_of_modes": [5, 11, 13, 14, 12, 9, 8, 8, 0, 4, 0, 8, 5, 3], "percent_imaginary": 0.3}, "mean_frequency_cm-1": null, "zero_point_energy_meV_per_atom": null, "vibrational_entropy_J_per_K_mol_atoms": null, "isochoric_heat_capacity_J_per_K_mol_atoms": null}, "structure": {"cell": {"a": 11.207, "b": 5.376, "c": 8.107, "beta": 95.52}, "sites": [["K", "4c", 0.0728, 0, 0.2547], ["Se", "4c", 0.1349, 0.5089, 0.7045], ["Se", "4c", 0.1113, 0.4958, -0.0078], ["Se", "4c", 0.1966, 0.91, 0.6355]], "relaxed_in": "r²SCAN+rVV10", "starting_structure": "a calculated one from the Materials Project"}, "ground_state": {"method": "r²SCAN+rVV10", "program": "our DFT code", "energy_above_hull_meV_per_atom": 67, "magnetic_order": "none"}, "notes_on_the_results": {"notes": ["The force constants are from frozen waves at 6 distinct wavevectors, on a superlattice that is at least 10 Å across. One more wave was calculated, where the interpolation was imaginary.", "There are imaginary modes at 2 of the 7 wavevectors that were calculated. The lowest calculated mode is 11i cm⁻¹ at q = (1/3, 0, 1/3). It has 87% of its kinetic energy on Se and 13% on K. Se moves furthest. So the crystal would probably distort at 0 K, unless zero-point motion prevents it. Heat can make such a structure stable, which harmonic phonons can't show.", "The sums over the modes don't count as values, since they need every mode to be real. With every imaginary mode, which is 0.3% of all, taken as a real one of the same size, the sums over the zone give a mean frequency of 111 cm⁻¹, a zero-point energy of 20.6 meV per atom, and at 298 K an entropy of 47.6 and a heat capacity of 24.1 J/(K·mol of atoms). The lowest gap in the spectrum runs from 137 to 144 cm⁻¹.", "The dispersion's lines are in the reciprocal axes of the conventional cell, and run from Γ up to the wave that doubles the primitive cell. A point with * is interpolated, which is least sure for the lowest branches, and can make a real mode imaginary. At ζ = 0 the longitudinal modes have their shift for that direction. Here the interpolation may well make the lowest modes too soft.", "The remaining notes are on the crystal's structure and ground state.", "The crystal's relaxation moved far from the starting structure.", "Another structure of this formula, one built by analogy with a form of KS₃, in space group P2_1/c, lies 55 meV per atom below the crystal.", "At its size, the gap in r²SCAN+rVV10 is typically 20 to 40% too narrow, by our tests, and can be under half the real one."]}, "run_times": {"this_property": ["Our DFT code, r²SCAN+rVV10 single point, 124 runs: from 13 s (8 atoms, 240 k-points) to 69 s (48 atoms, 42 k-points) on 16 vCPUs (AMD EPYC), summing to 61 min.", "Our DFT code, r²SCAN DFPT permittivity and Born charges with their ground state (8 atoms, 180 k-points, further k-points of its own for the field's response): 63 s on 16 vCPUs (AMD EPYC).", "phonopy, phonon spectrum and thermal properties from given force constants (8 atoms): 3 s on 4 vCPUs (AMD EPYC).", "phonopy, phonon density of states from given force constants (8 atoms): 2 s on 4 vCPUs (AMD EPYC).", "phonopy, phonon dispersion from given force constants (8 atoms): 2 s on 4 vCPUs (AMD EPYC).", "Together these used 16 vCPU-hours."]}}